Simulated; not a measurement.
{"formula": "Mg4Pd5Sn6", "space_group": "R3m", "property": "Mössbauer parameters", "of": {"nucleus": "119Sn"}, "method": {"name": "r²SCAN", "program": "dft", "known_error": "In our tests its isomer shifts missed 27 measured ones by 0.12 mm/s on average, and its splittings were typically a quarter off, and too large for tin(II)."}, "notes": ["The parameters are for atoms at rest. Velocities are for the γ ray of 23.87 keV. The splitting has the sign of eQVzz, for the excited level's tabulated quadrupole moment Q of −132 mb (Stone, IAEA, INDC(NDS)-0833, 2021). A site's number counts its element's sites in the structure's order.", "The isomer shift is against CaSnO₃ or SnO₂, from the density at the nucleus by a straight line that is fitted to the measured shifts of 27 sites. How well it ranks similar crystals hasn't been tested.", "Spin–orbit coupling is left out, which can move the gradients at and beside Sn. In our tests it moved some heavy elements' by next to nothing, and Bi's in Bi₂Se₃ by over half.", "The remaining notes are on the crystal's structure and ground state.", "r²SCAN puts grey tin, the reference for Sn, about 0.1 eV per atom too far below white tin, the metal (against the real difference in Mehl et al., arXiv:2010.07168). So a metal's formation energy can be about 0.1 eV too high for each Sn atom, as our fit to measured intermetallics also finds, with a wide scatter. That changes its energy above the hull only where elemental Sn is a competing phase."], "values": {"sites": {"Sn1": {"isomer_shift_mm_per_s": 1.84, "quadrupole_splitting_mm_per_s": null}, "Sn2": {"isomer_shift_mm_per_s": 1.98, "quadrupole_splitting_mm_per_s": -0.52, "Vzz_1e21_V_per_m2": 6.25, "asymmetry": 0, "Vzz_axis": "along c (towards a neighbouring Pd)"}, "Sn3": {"isomer_shift_mm_per_s": 1.85, "quadrupole_splitting_mm_per_s": -0.11}, "Sn4": {"isomer_shift_mm_per_s": 1.96, "quadrupole_splitting_mm_per_s": -0.07}, "Sn5": {"isomer_shift_mm_per_s": 1.82, "quadrupole_splitting_mm_per_s": 0.07}, "Sn6": {"isomer_shift_mm_per_s": 1.98, "quadrupole_splitting_mm_per_s": 0.21, "Vzz_1e21_V_per_m2": -2.51, "asymmetry": 0, "Vzz_axis": "along c (towards a neighbouring Pd)"}}, "mean_isomer_shift_mm_per_s": 1.91}, "structure": {"cell": {"a": 4.475, "c": 54.882}, "sites": [["Mg", "3a", 0, 0, 0], ["Mg", "3a", 0, 0, 0.197], ["Mg", "3a", 0, 0, 0.3982], ["Mg", "3a", 0, 0, 0.7978], ["Pd", "3a", 0, 0, 0.0489], ["Pd", "3a", 0, 0, 0.249], ["Pd", "3a", 0, 0, 0.4478], ["Pd", "3a", 0, 0, 0.6487], ["Pd", "3a", 0, 0, 0.8473], ["Sn", "3a", 0, 0, 0.0985], ["Sn", "3a", 0, 0, 0.301], ["Sn", "3a", 0, 0, 0.4975], ["Sn", "3a", 0, 0, 0.5987], ["Sn", "3a", 0, 0, 0.6988], ["Sn", "3a", 0, 0, 0.8964]], "relaxed_in": "r²SCAN", "starting_structure": "a guess, made by putting other elements into another crystal's structure, and relaxing or resizing it with learned potentials"}, "ground_state": {"method": "r²SCAN", "program": "dft", "energy_above_hull_meV_per_atom": 1, "magnetic_order": "none"}, "notes_on_the_results": {"notes": ["At Sn1 the calculation gives a quadrupole splitting of +0.02 mm/s, from Vzz = −0.21 along c (towards a neighbouring Pd) and η = 0 (a coarser mesh of k-points changes it by 0.03 mm/s), with Vzz in 10²¹ V/m². The mesh changes the quadrupole splitting by more than its size, so it isn't given as a value.", "At Sn3, a coarser mesh of k-points changes the quadrupole splitting by 0.03 mm/s.", "So its gradient, in 10²¹ V/m², isn't given as a value: Vzz = +1.37 along c (towards a neighbouring Pd) and η = 0.", "At Sn4, a coarser mesh of k-points changes the quadrupole splitting by 0.03 mm/s.", "So its gradient, in 10²¹ V/m², isn't given as a value: Vzz = +0.81 along c (towards a neighbouring Pd) and η = 0.", "At Sn5, a coarser mesh of k-points changes the quadrupole splitting by 0.02 mm/s.", "So its gradient, in 10²¹ V/m², isn't given as a value: Vzz = −0.84 along c (towards a neighbouring Pd) and η = 0.", "At Sn6, a coarser mesh of k-points changes the quadrupole splitting by 0.02 mm/s.", "By Löwdin's projections, Sn2's valence shell holds 1.54 s and 2.88 p electrons, of which the p orbital along the axis of Vzz holds 0.92 electrons, and the two across it 0.98 each on average; Sn3's valence shell holds 1.60 s and 3.24 p electrons, of which the p orbital along the axis of Vzz holds 1.06 electrons, and the two across it 1.09 each on average; Sn6's valence shell holds 1.54 s and 2.88 p electrons, of which the p orbital along the axis of Vzz holds 0.97 electrons, and the two across it 0.96 each on average. These counts move charge from anions to cations, so they compare only between sites with like neighbours, and to about 0.03 electron. In our tests an imbalance of under 0.2 electron followed the gradient poorly. In a few test crystals an s electron was worth about +3.6 mm/s of shift, and a p electron −0.4."]}, "run_times": {"this_property": ["r²SCAN single point with electric field gradients, 2 runs (15 atoms): 19 s (361 k-points) and 24 s (675 k-points) on 16 vCPUs (AMD EPYC).", "r²SCAN single point (15 atoms, 361 k-points): 26 s on 16 vCPUs (AMD EPYC).", "Together these used 18 vCPU-minutes."]}}